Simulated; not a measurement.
{"formula": "Sr3Ni2Cu2Sb4", "space_group": "P-3m1", "property": "electric field gradients and quadrupole couplings", "method": {"name": "r²SCAN+rVV10", "program": "our DFT code", "known_error": "In our tests on 74 crystals, 83 quadrupole couplings of various elements lay typically 10% from the measured ones, and within 25% four times in five, though small ones can be far off."}, "notes": ["The gradients are for atoms at rest. Vzz is the tensor's principal value of largest size. A coupling is the size of eQVzz/h, for the isotope's tabulated quadrupole moment Q (Stone, IAEA, INDC(NDS)-0833, 2021). A site's number counts its element's sites in the structure's order.", "Spin–orbit coupling is left out, which can move the gradients at and beside Sb. In our tests it moved some heavy elements' by next to nothing, and Bi's in Bi₂Se₃ by over half.", "The gradient at Ni is less sure than the known error says. In our repeats of gradients over 0.3 × 10²¹ V/m² that passed our other checks, our DFT code's and VASP's sizes differed by over a quarter at 17 of 48 sites of Ni and 12 of 44 of Ir, against 4% of all others."], "structure": {"cell": {"a": 4.382, "c": 16.253}, "sites": [["Sr", "1a", 0, 0, 0], ["Sr", "2c", 0, 0, 0.2787], ["Ni", "2d", "1/3", "2/3", 0.4354], ["Cu", "2d", "1/3", "2/3", 0.8585], ["Sb", "2d", "1/3", "2/3", 0.1383], ["Sb", "2d", "1/3", "2/3", 0.587]], "relaxed_in": "r²SCAN+rVV10", "starting_structure": "a calculated one from the Alexandria database"}, "values": {"sites": {"Sr1": {"Vzz_1e21_V_per_m2": -1.25, "asymmetry": 0.0, "isotope": "87Sr", "quadrupole_coupling_size_MHz": 9.25, "highest_NQR_line_MHz": 1.54}, "Sr2": {"Vzz_1e21_V_per_m2": -1.67, "asymmetry": 0.0, "isotope": "87Sr", "quadrupole_coupling_size_MHz": 12.3, "highest_NQR_line_MHz": 2.06}, "Ni": {"Vzz_1e21_V_per_m2": 2.54, "asymmetry": 0.0, "isotope": "61Ni", "quadrupole_coupling_size_MHz": 9.93, "highest_NQR_line_MHz": 4.97}, "Cu": {"Vzz_1e21_V_per_m2": 8.29, "asymmetry": 0.0, "Vzz_axis": "along c", "isotope": "63Cu", "quadrupole_coupling_size_MHz": 44.1, "highest_NQR_line_MHz": 22.0}, "Sb1": {"Vzz_1e21_V_per_m2": -3.58, "asymmetry": 0.0, "isotope": "121Sb", "quadrupole_coupling_size_MHz": 47.0, "highest_NQR_line_MHz": 14.1}, "Sb2": {"Vzz_1e21_V_per_m2": -2.46, "asymmetry": 0.0, "isotope": "121Sb", "quadrupole_coupling_size_MHz": 32.4, "highest_NQR_line_MHz": 9.71}}}, "ground_state": {"method": "r²SCAN+rVV10", "program": "our DFT code", "energy_above_hull_meV_per_atom": 86, "magnetic_order": "none"}, "notes_on_the_results": {"notes": ["By Löwdin's projections, Cu's d orbitals hold 9.78 electrons, and dxy + dx²−y² − (dxz + dyz)/2 − dz² is −0.03, with z along the axis of Vzz. These counts move charge from anions to cations, so they compare only between sites with like neighbours, and to about 0.03 electron. A positive imbalance makes Vzz more positive, but uneven p orbitals, which aren't counted, often outweigh it.", "At Sr1, Sr2, Ni, Sb1 and Sb2, a coarser mesh of k-points may change the gradient by up to a quarter, or by 0.04 × 10²¹ V/m² where it is small."]}, "run_times": {"this_property": ["Our DFT code, r²SCAN+rVV10 single point with electric field gradients, 2 runs (11 atoms): 23 s (363 k-points) and 26 s (900 k-points) on 16 vCPUs (Intel Xeon).", "Our DFT code, r²SCAN+rVV10 single point (11 atoms, 363 k-points): 10 s on 16 vCPUs (AMD EPYC).", "Together these used 16 vCPU-minutes."]}}